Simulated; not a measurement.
{"material": "amorphous SiO₂/largely crystalline HfO₂ with an oxide layer of Zr, at 3.6×10¹⁴ cations/cm²", "family": "thinner and thicker dipole layers between amorphous silica and largely crystalline hafnia", "design": {"dopant": "Zr", "codopant": null, "share": 50, "cations": 4}, "added_cations_1e14_per_cm2": {"Zr": 3.63}, "method": "Learned potentials made this structure. NEP89 quenched the two films, and PET-MAD relaxed them, and then, with every mass set to 25 u, melted the middle of the stack at 5000 K, held it at 3200 K for 4.5 ps, cooled it to 1400 K in 9 ps and then to 100 K, and relaxed it. r²SCAN at 500 eV (PAW, Γ point, dipole correction) then relaxed it for up to 12 steps, towards 0.12 eV/Å. Atoms tagged 0 stayed where the potentials put them, and those tagged 2 moved as one body. The undoped stacks' and crystalline oxides' values were calculated beforehand in the DFT code, with the same PAW files. A threshold shift is the vacuum step of a blank, which is the same stack with a layer of HfO₂, less this stack's. The blank's layer has as many cations as this one. What HSE06 adds to the blank is taken from a blank with eight. No cell was tested for whether bonds still join the silica to the hafnia.", "check_against_measurements": "At this dose the method failed its check. With La, Al and Y, mean shifts from the blank were 0.165 V off, where predicting no shift gives 0.166, though the three came out in the measured order. From the stack with no layer, which wasn't the check's zero, they were 0.05 V off. The measured values were interpolated or scaled from other doses, and the other elements and quantities are unchecked at this one. No measured shift was compared for Zr.", "limits": "There is no silicon channel, gate metal or fixed charge, and the layer was put at the interface by hand. The potentials have no explicit long-range electrostatics. PET-MAD's energies favour large dipoles more than r²SCAN's do, so it probably exaggerates differences between layers. The slab's free faces can set its gap. The melt's height is fixed by an assumed volume for each oxide, which the added thickness mostly repeats.", "note": "This is one small glass. Its step scatters from glass to glass by 0.6 to 1.2 V, depending on the layer, so only the mean of many is a prediction. A state's shares are as the DFT code divides it among the atoms, and another division would give other shares.", "zero_of_the_shifts": "The blank only adds HfO₂ to HfO₂, which should shift nothing, yet its vacuum step lies 0.21 ± 0.05 V from that of the stack with no layer, for an unknown cause. So the zero of these shifts is unsure by about that much, and those from the blank were mostly more negative than the measured ones. This layer's mean shift is negative from the blank and positive from the stack with no layer, so the calculation doesn't show which way it moves a threshold.", "threshold_shift_of_all_cells_V": {"mean": -0.005, "standard_error": 0.066, "cells": 126, "mean_from_the_stack_with_no_layer": 0.207}, "r2SCAN": {"vacuum_step_hafnia_less_silica_eV": -1.752, "slab_gap_eV": 3.702, "highest_filled_state_shares": {"O": 0.94, "Si": 0.01, "Hf": 0.05, "Zr": 0.0}, "lowest_empty_state_shares": {"O": 0.43, "Si": 0.0, "Hf": 0.37, "Zr": 0.2}, "threshold_shift_V": -0.24, "largest_force_left_eV_per_angstrom": 0.07, "dopants": {"Zr": {"effective_coordination_number": 4.92, "oxygen_bond_angstrom": 2.052, "share_of_its_oxygens_on_Si": 0.26, "share_of_its_oxygens_on_Hf": 0.79}}, "Si_O_Si_bridges": 43, "oxygens_on_one_Si": 10, "O_O_bonds": 0}, "structure_from_the_learned_potentials": {"cell_angstrom": [10.5, 10.5, 28.0], "elements": "O O O Si O Si O Si O O O Si Si O Si O Si O O Si O O O Si Si O O O Si Si O Si O Si O Si O Si O Si O O Si O Si O O O O Si O O O O O O O O O O Si O Si O Si O O O O O Si O Hf Hf O Hf O O O O O O Hf O Hf Hf O Hf O Hf O O O O O Hf Hf Hf O O Hf O Hf O O O O Hf Hf O O O Hf O O O Hf O O Hf O O O Hf O O O O O O Hf O Hf O O O Hf O O Hf O O Hf O O O O Zr O Zr O O Zr O Zr O", "tags": "111010011010001111101001000000111001010101100100101101010011110010001110222112122122121111221112111212121121212122121122212221212111212212121221111111111111", "positions_angstrom": [[2.752, 5.867, 10.173], [4.727, 2.047, 12.68], [4.61, 0.918, 10.048], [3.048, 6.274, 8.61], [5.824, 5.763, 10.0], [3.704, 4.766, 6.144], [3.866, 1.414, 7.655], [5.462, 1.57, 11.306], [0.923, 4.179, 15.166], [5.513, 8.206, 5.53], [6.812, 5.235, 12.342], [8.765, 9.824, 6.462], [5.03, 0.634, 8.472], [2.208, 0.648, 5.706], [2.175, 3.336, 15.651], [8.323, 9.331, 11.06], [5.638, 7.185, 9.181], [6.252, 0.157, 11.728], [8.403, 1.388, 9.979], [8.962, 6.721, 6.654], [3.821, 4.505, 12.421], [8.94, 5.704, 7.933], [10.147, 10.12, 5.618], [2.58, 4.794, 11.388], [7.987, 1.631, 8.449], [7.657, 6.452, 5.683], [0.04, 3.918, 9.09], [5.44, 9.821, 7.58], [5.764, 9.775, 5.973], [8.961, 4.293, 8.73], [0.565, 8.875, 12.821], [6.742, 9.127, 11.357], [1.262, 1.616, 8.924], [3.611, 1.467, 6.054], [2.461, 5.691, 5.541], [7.225, 6.601, 13.147], [8.666, 0.412, 7.652], [10.216, 2.106, 12.636], [1.766, 6.825, 7.788], [1.22, 0.011, 9.199], [6.324, 6.992, 7.727], [8.111, 4.489, 10.089], [4.282, 3.377, 13.563], [6.371, 1.542, 8.522], [6.106, 6.777, 6.122], [9.109, 0.922, 12.406], [8.414, 3.063, 7.8], [5.112, 5.533, 5.718], [2.366, 9.992, 10.2], [1.471, 6.856, 6.179], [6.978, 5.548, 16.94], [10.48, 10.308, 10.281], [4.819, 0.511, 5.378], [5.227, 3.974, 14.754], [8.879, 8.308, 7.058], [6.121, 3.052, 10.873], [3.632, 4.993, 7.765], [3.628, 3.132, 5.732], [1.318, 5.244, 12.327], [0.011, 2.522, 11.114], [9.056, 0.259, 10.921], [6.123, 8.507, 9.982], [1.202, 9.896, 6.124], [1.726, 8.403, 5.645], [6.666, 4.609, 10.836], [1.096, 9.805, 7.729], [4.09, 7.516, 8.808], [7.354, 10.024, 5.646], [9.787, 1.342, 15.605], [2.321, 3.423, 10.536], [0.95, 2.876, 9.887], [10.402, 6.494, 5.912], [4.156, 9.263, 22.188], [9.413, 9.258, 22.2], [5.303, 0.51, 22.622], [3.011, 9.471, 18.537], [1.901, 2.034, 16.662], [0.377, 2.258, 20.804], [3.288, 9.872, 13.375], [5.629, 5.762, 20.803], [5.299, 4.012, 22.617], [3.16, 4.161, 16.649], [4.152, 5.759, 22.188], [8.159, 2.258, 20.617], [5.692, 0.527, 17.463], [1.494, 0.51, 21.086], [7.269, 9.308, 16.88], [0.648, 7.598, 16.908], [2.003, 7.655, 18.844], [8.229, 5.549, 18.473], [0.38, 9.259, 20.805], [8.154, 5.761, 20.617], [1.775, 3.937, 19.02], [9.629, 3.415, 13.356], [4.804, 2.282, 17.117], [1.489, 7.508, 21.082], [3.959, 9.602, 15.185], [3.186, 2.49, 18.47], [4.629, 9.141, 17.331], [2.863, 0.514, 22.561], [8.154, 0.212, 15.58], [0.056, 7.504, 22.615], [2.866, 5.582, 18.397], [5.299, 7.51, 22.619], [1.06, 1.317, 13.084], [9.468, 0.436, 18.218], [8.117, 0.51, 22.579], [5.283, 4.245, 16.816], [4.154, 2.259, 22.19], [7.019, 0.408, 19.034], [2.902, 5.756, 20.599], [9.389, 3.971, 18.113], [1.49, 4.008, 21.083], [2.908, 9.27, 20.6], [7.056, 7.528, 18.934], [5.634, 9.263, 20.809], [8.355, 2.335, 18.484], [6.982, 6.788, 14.723], [2.859, 4.011, 22.556], [9.411, 2.255, 22.2], [0.374, 5.757, 20.8], [7.015, 3.892, 18.975], [8.114, 7.51, 22.573], [6.744, 4.01, 21.099], [0.056, 4.007, 22.618], [9.887, 9.301, 16.006], [2.906, 2.257, 20.599], [2.029, 9.378, 16.598], [2.86, 7.512, 22.551], [1.614, 0.441, 18.828], [8.342, 9.098, 18.565], [1.414, 5.91, 17.109], [9.408, 5.756, 22.199], [7.362, 1.749, 16.831], [8.113, 4.009, 22.573], [8.163, 9.267, 20.618], [0.001, 5.15, 13.753], [0.06, 0.507, 22.62], [0.068, 6.877, 15.067], [6.748, 0.511, 21.103], [4.631, 7.857, 15.016], [5.633, 2.26, 20.81], [6.744, 7.511, 21.1], [2.977, 2.814, 14.358], [4.346, 4.114, 18.778], [4.543, 6.23, 17.265], [4.166, 0.638, 18.843], [9.622, 8.364, 13.98], [8.087, 9.592, 14.023], [5.968, 7.421, 16.418], [9.536, 7.426, 18.125], [8.908, 6.6, 13.063], [0.518, 0.49, 16.867], [6.576, 7.908, 12.404], [1.832, 10.214, 12.17], [5.589, 0.182, 15.411]]}, "structure_after_r2SCAN": {"cell_angstrom": [10.5, 10.5, 28.0], "elements": "O O O Si O Si O Si O O O Si Si O Si O Si O O Si O O O Si Si O O O Si Si O Si O Si O Si O Si O Si O O Si O Si O O O O Si O O O O O O O O O O Si O Si O Si O O O O O Si O Hf Hf O Hf O O O O O O Hf O Hf Hf O Hf O Hf O O O O O Hf Hf Hf O O Hf O Hf O O O O Hf Hf O O O Hf O O O Hf O O Hf O O O Hf O O O O O O Hf O Hf O O O Hf O O Hf O O Hf O O O O Zr O Zr O O Zr O Zr O", "tags": "111010011010001111101001000000111001010101100100101101010011110010001110222112122122121111221112111212121121212122121122212221212111212212121221111111111111", "positions_angstrom": [[2.77, 5.853, 10.171], [4.841, 1.9, 12.628], [4.635, 0.823, 10.047], [3.048, 6.274, 8.61], [5.802, 5.69, 9.956], [3.704, 4.766, 6.144], [3.866, 1.414, 7.655], [5.55, 1.463, 11.249], [0.89, 3.805, 14.999], [5.513, 8.206, 5.53], [6.761, 5.088, 12.302], [8.765, 9.824, 6.462], [5.03, 0.634, 8.472], [2.208, 0.648, 5.706], [2.165, 2.975, 15.436], [8.363, 9.213, 10.861], [5.625, 7.132, 9.169], [6.363, 0.061, 11.656], [8.452, 1.368, 9.96], [8.962, 6.721, 6.654], [3.906, 4.372, 12.301], [8.94, 5.704, 7.933], [10.147, 10.12, 5.618], [2.648, 4.684, 11.299], [7.987, 1.631, 8.449], [7.657, 6.452, 5.683], [0.04, 3.918, 9.09], [5.44, 9.821, 7.58], [5.764, 9.775, 5.973], [8.961, 4.293, 8.73], [0.654, 8.627, 12.633], [6.812, 9.019, 11.284], [1.225, 1.608, 8.833], [3.611, 1.467, 6.054], [2.461, 5.691, 5.541], [7.296, 6.44, 13.025], [8.666, 0.412, 7.652], [10.24, 1.899, 12.594], [1.766, 6.825, 7.788], [1.245, 0.021, 9.156], [6.324, 6.992, 7.727], [8.112, 4.464, 10.084], [4.335, 3.232, 13.441], [6.371, 1.542, 8.522], [6.106, 6.777, 6.122], [9.126, 0.754, 12.312], [8.414, 3.063, 7.8], [5.112, 5.533, 5.718], [2.429, 10.001, 10.103], [1.471, 6.856, 6.179], [7.028, 5.124, 16.672], [10.532, 10.247, 10.234], [4.819, 0.511, 5.378], [5.264, 3.759, 14.661], [8.879, 8.308, 7.058], [6.138, 2.963, 10.79], [3.632, 4.993, 7.765], [3.628, 3.132, 5.732], [1.365, 5.015, 12.25], [0.17, 2.398, 11.123], [9.077, 0.152, 10.816], [6.107, 8.452, 9.95], [1.202, 9.896, 6.124], [1.726, 8.403, 5.645], [6.64, 4.522, 10.777], [1.096, 9.805, 7.729], [4.09, 7.516, 8.808], [7.354, 10.024, 5.646], [9.764, 1.003, 15.457], [2.402, 3.369, 10.369], [0.973, 2.849, 9.83], [10.402, 6.494, 5.912], [4.132, 8.782, 21.9], [9.389, 8.777, 21.912], [5.279, 0.029, 22.334], [3.027, 9.014, 18.265], [1.916, 1.604, 16.359], [0.352, 1.777, 20.515], [3.344, 9.563, 13.191], [5.604, 5.281, 20.515], [5.275, 3.532, 22.329], [3.155, 3.736, 16.482], [4.128, 5.279, 21.899], [8.135, 1.777, 20.329], [5.677, 0.092, 17.196], [1.47, 0.029, 20.797], [7.287, 8.901, 16.615], [0.676, 7.16, 16.718], [1.996, 7.208, 18.566], [8.267, 5.105, 18.199], [0.355, 8.779, 20.517], [8.13, 5.281, 20.328], [1.74, 3.448, 18.748], [9.548, 3.177, 13.272], [4.779, 1.837, 16.854], [1.464, 7.028, 20.793], [3.961, 9.078, 14.964], [3.163, 2.024, 18.194], [4.668, 8.657, 17.118], [2.838, 0.034, 22.272], [8.158, -0.164, 15.346], [0.032, 7.024, 22.327], [2.844, 5.107, 18.144], [5.274, 7.03, 22.33], [1.041, 1.06, 13.097], [9.462, 0.004, 17.986], [8.093, 0.03, 22.29], [5.344, 3.81, 16.722], [4.129, 1.779, 21.902], [7.006, -0.058, 18.758], [2.878, 5.276, 20.31], [9.398, 3.513, 17.89], [1.466, 3.527, 20.794], [2.883, 8.79, 20.312], [7.03, 7.088, 18.624], [5.61, 8.782, 20.52], [8.363, 1.877, 18.209], [7.184, 6.652, 14.611], [2.835, 3.53, 22.268], [9.386, 1.775, 21.912], [0.35, 5.276, 20.512], [6.979, 3.441, 18.651], [8.089, 7.03, 22.285], [6.72, 3.53, 20.811], [0.032, 3.526, 22.329], [9.904, 8.93, 15.81], [2.882, 1.777, 20.311], [2.073, 8.94, 16.323], [2.836, 7.031, 22.262], [1.605, -0.021, 18.546], [8.346, 8.669, 18.288], [1.326, 5.436, 16.922], [9.384, 5.275, 21.911], [7.317, 1.347, 16.583], [8.088, 3.528, 22.285], [8.139, 8.787, 20.329], [0.012, 4.862, 13.615], [0.036, 0.026, 22.332], [0.156, 6.557, 14.852], [6.724, 0.03, 20.814], [4.652, 7.336, 14.823], [5.609, 1.779, 20.521], [6.719, 7.03, 20.812], [2.99, 2.63, 14.111], [4.318, 3.622, 18.598], [4.57, 5.767, 17.129], [4.152, 0.175, 18.573], [9.725, 8.063, 13.766], [8.22, 9.317, 13.74], [6.0, 6.99, 16.272], [9.522, 6.976, 17.877], [8.965, 6.351, 12.838], [0.53, 0.078, 16.618], [6.663, 7.758, 12.293], [1.872, 10.047, 12.058], [5.563, -0.304, 15.175]]}, "run_times": ["melt and quench of 2 cells with the learned potential PET-MAD, 64 runs (156 atoms): 1,876 to 5,556 s each on 4 vCPUs (AMD EPYC, Intel Xeon).", "r²SCAN relaxation, 128 runs (156 atoms): 100 to 693 s each on 16 vCPUs (AMD EPYC, Intel Xeon).", "HSE06 single point, 4 runs (156 atoms): 367 to 879 s each on 16 vCPUs (AMD EPYC, Intel Xeon)."]}